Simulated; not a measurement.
{"formula": "MgIn5S8", "space_group": "F-43m", "property": "optical response and colour of a metal", "method": {"name": "r²SCAN", "program": "dft", "known_error": "In our tests on 21 metals, its reflectance near 633 nm missed the measured one by 4 percentage points in the median, but by 19 to 28 in copper, TiN and AuAl₂, and in an earlier test by 38 in VN."}, "notes": ["The spectrum is that of independent particles, without local fields or spin–orbit coupling. The free electrons' damping isn't calculated, but taken as 0.1 eV. The transitions between bands are smeared by 0.1 eV, and their lifetimes, which would smooth peaks and dips, are left out.", "A reflectance is a flat surface's at normal incidence, and the colour is that of its mirror reflection in daylight. They and ε are means over polarisations. The film is free-standing and has that mean ε, and the sunlight is AM1.5G. The sphere is far smaller than the wavelength, and a value for a range is a mean over photon energy.", "The lowest plasmon is taken as the first energy at which ε₁ rises through zero with an ε₂ under 2, or under 5 if that zero is sharp. The strongest peak of energy loss can lie far higher."], "structure": {"cell": {"a": 10.914}, "sites": [["Mg", "4a", 0, 0, 0], ["In", "4c", 0.25, 0.25, 0.25], ["In", "16e", 0.6272, 0.6272, 0.6272], ["S", "16e", 0.3837, 0.3837, 0.3837], ["S", "16e", 0.8686, 0.8686, 0.8686]], "relaxed_in": "r²SCAN", "starting_structure": "a calculated one from the Alexandria database"}, "values": {"unscreened_plasma_energy_of_free_electrons_eV": 2.81, "lowest_plasmon_eV": 1.16, "interband_onset_eV": null, "width_of_clear_window_above_plasmon_eV": 1.9, "reflectance_percent": {"450 nm": 21, "550 nm": 17, "633 nm": 14, "650 nm": 13}, "permittivity_at_633_nm": {"ε1": 4.7, "ε2": 0.11}, "interband_ε2": {"0.5 eV": 6.8, "0.75 eV": 0.07, "1 eV": 0.24, "1.25 eV": 0.14, "1.5 eV": 0.16, "2 eV": 0.0, "3 eV": 0.86, "5 eV": 8.0}, "colour_CIELAB": {"L*": 48, "a*": -2, "b*": -9, "C*": 9}, "sunlight_absorbed_by_an_opaque_piece_percent": 74, "daylight_through_a_10_nm_film_percent": 92, "absorption_of_a_small_sphere_in_water_um2_per_um3": {"400 to 700 nm": 0.98, "700 to 1350 nm": 11}, "mean_interband_ε2_from_800_to_2500_nm": 0.72}, "ground_state": {"method": "r²SCAN", "program": "dft", "energy_above_hull_meV_per_atom": 39, "magnetic_order": "none"}, "notes_on_the_results": {"notes": ["With the transitions between bands, the lowest plasmon lies at 1.16 eV, where the mean ε₁ rises through zero and ε₂, with the free electrons' part, is 0.61.", "Up to 8 eV, the mean ε₂ of the transitions between bands has local peaks of 9.7 at 4.6 eV and 12 at 5.8 eV. It is already over 1 at 0.3 eV, the lowest energy that is looked at, so no onset is given. But it falls under 1 higher up. Counting only energies below 5 eV, it stays there longest from 0.65 eV, and that stretch ends at 3.06 eV. It stays under 1 from the plasmon up to 3.06 eV, which is a clear window of 1.90 eV.", "Between 0.5 and 5 eV, a small sphere of it in water absorbs with its most prominent peak at 0.93 eV, where its cross-section for each volume is 89 μm² per μm³ and ε is −3.5 + 1.1i. The sphere's plasmon needs ε₁ near −3.5 and a small ε₂.", "The remaining notes are on the crystal's structure and ground state.", "The ground state's Fermi level lies about 1.4 eV above a gap of about 1.2 eV, with 1 electron between them for every 14 atoms."]}, "run_times": {"this_property": ["r²SCAN single point with independent-particle optics (14 atoms, 6×6×6 k-mesh, 156 bands, k·p interpolation between the k-points): 65 s on 4 vCPUs (AMD EPYC)."]}}